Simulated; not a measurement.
{"formula": "La3CrWO6S3", "space_group": "P6_3/m", "property": "altermagnetism and spin splitting", "method": {"name": "r²SCAN", "program": "dft", "known_error": "Its classing of a given order agreed with a second analysis for all 137 antiferromagnets in our tests, and r²SCAN overstated the largest splitting by 40% in the one metal that we set against photoemission (Yang et al., arXiv:2405.12575)."}, "notes": ["These values belong to the calculated collinear order, which may well not be the real one, and another order would have others.", "A mean splitting is over a k-mesh with points where symmetry allows no splitting, which in our tests made it typically 5% too low, and can hide most of a small one.", "The remaining notes are on the crystal's structure and ground state.", "r²SCAN can choose the wrong magnetic order, or give one to a crystal that really has none."], "caution": "Some of these results are doubtful; see the notes after them.", "structure": {"cell": {"a": 9.455, "c": 5.553}, "sites": [["La", "6h", 0.4081, 0.0889, 0.25], ["Cr", "2b", 0, 0, 0], ["W", "2c", "1/3", "2/3", 0.25], ["O", "12i", 0.1631, 0.5284, 0.0265], ["S", "6h", 0.0442, 0.8199, 0.25]], "relaxed_in": "r²SCAN", "starting_structure": "a calculated one from the Materials Project"}, "values": {"is_altermagnet": true, "largest_spin_moment_within_a_sphere_μB": 2.54, "wave_type": "g", "mean_splitting_in_the_top_1_eV_of_filled_states_eV": 0.005, "mean_splitting_in_the_bottom_1_eV_of_empty_states_eV": 0.013, "largest_splitting_in_those_filled_states_eV": 0.039, "is_clearly_below_other_sorts_of_order": false, "best_other_order_less_best_altermagnet_meV_per_magnetic_atom": 0.0}, "ground_state": {"method": "r²SCAN", "program": "dft", "energy_above_hull_meV_per_atom": 0, "magnetic_order": "antiferromagnetic"}, "notes_on_the_results": {"notes": ["In the calculated order, spins are opposed in all of the Cr–Cr pairs at 2.78 Å. The real crystal's pattern can be another.", "It is an altermagnet, of g-wave type. No translation or inversion takes one spin's atoms to the other's, but a sixfold screw rotation does. So the two spins' bands are split, with a sign that changes across four surfaces through Γ. Of the orders that were searched, the best that isn't an altermagnet lies within 0.5 meV per Cr of it, which is too close to rank. That compares the best order of each sort on the structure and k-points of the search's rougher runs, and so leaves out what each gains by relaxing. The two oppose about the same shares of the near pairs of spins, so a list of orders by those shares may show them as one. An order that alternates from cell to cell is no altermagnet. For each of the 3 distinct ways to double the cell, the one that is most like this order was also run, with no atom moved from this order's own relaxed structure. The lowest of those, which alternates across the (100) planes, lies within 0.5 meV per Cr of it, which is too close to rank. The energy that is given for the best other order counts the lowest of the doubled cells too.", "The splittings leave out spin–orbit coupling, and are between each band and the same band of the other spin at its k-point. The largest splitting found in the top 1 eV of the filled states is 0.039 eV, between −0.71 and −0.67 eV from the valence top, at a point near k = (0.2, 0.3, 0.12). Bands are paired in order of energy, which understates a splitting where they cross. Here k is in the reciprocal axes of the conventional cell.", "The remaining notes are on the crystal's structure and ground state.", "Without a U, the gap in r²SCAN of a compound with moments on an open d shell can be several times too narrow."]}, "run_times": {"this_property": ["r²SCAN single point, 4 runs (spin-polarised): from 17 s (28 atoms, 96 k-points) to 88 s (56 atoms, 48 k-points) on 16 vCPUs (AMD EPYC), summing to 3.8 min."]}}